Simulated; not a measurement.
{"formula": "Sc3Zr3RuTe2", "space_group": "P-62m", "property": "plasma frequency and Fermi velocity", "method": {"name": "r²SCAN", "program": "The DFT code and BoltzTraP2 26.3.1", "known_error": "In our tests on 28 metals, its plasma frequencies missed the measured ones by 13% in the median and were mostly too high, most of all in the magnets Fe and FeSn, at 1.7 and 2.6 times the measured."}, "notes": ["BoltzTraP2 interpolated the bands from 247 irreducible k-points. The sums over the Fermi surface are at 300 K, without spin–orbit coupling. The plasma frequency is Drude's, unscreened. All electrons are taken to have one mean free path λ, which isn't calculated. Correlations that make electrons heavier are left out."], "values": {"plasma_frequency_eV": 2.56, "rms_fermi_velocity_1e5_m_per_s": 3.57, "resistivity_times_mean_free_path_1e-16_ohm_m2": 28.7, "lowest_plasma_frequency_eV": 1.35, "highest_plasma_frequency_eV": 4.01, "resistivity_times_mean_free_path_along_best_axis_1e-16_ohm_m2": 12.4, "resistivity_times_mean_free_path_along_worst_axis_1e-16_ohm_m2": 84.4}, "structure": {"cell": {"a": 7.742, "c": 3.703}, "sites": [["Sc", "3f", 0.2394, 0, 0], ["Zr", "3g", 0.5982, 0, 0.5], ["Ru", "1b", 0, 0, 0.5], ["Te", "2c", "1/3", "2/3", 0]], "relaxed_in": "r²SCAN", "starting_structure": "a calculated one from the Open Quantum Materials Database"}, "ground_state": {"method": "r²SCAN", "program": "dft", "energy_above_hull_meV_per_atom": 83, "magnetic_order": "none"}, "notes_on_the_results": {"notes": ["The plasma frequency is 1.35 eV in the ab plane and 4.01 along c, with a root mean square of 2.56. On their own k-mesh, these sums have 0.42 states per eV and atom at the Fermi level.", "The resistivity times λ is 84.4 × 10⁻¹⁶ Ω m² in the ab plane and 12.4 along c, with a harmonic mean of 28.7."]}, "run_times": {"this_property": ["r²SCAN single point with band energies (9 atoms, 275 k-points, bands at 49 k-points): 42 s on 4 vCPUs (Intel Xeon).", "r²SCAN single point with band energies, 4 runs (9 atoms, 275 k-points): from 19 s (bands at 247 k-points) to 33 s (bands at 320 k-points) on 16 vCPUs (Intel Xeon), summing to 1.7 min.", "BoltzTraP2, band interpolation and Boltzmann transport, 3 runs (9 atoms, 7 bands): from 3 s (120 irreducible k-points) to 4 s (247 irreducible k-points) on 4 vCPUs (AMD EPYC), summing to 11 s.", "Together these used 30 vCPU-minutes."]}}